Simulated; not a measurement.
{"formula": "Ba4SrCa8", "space_group": "R-3m", "property": "surface energy and work function", "of": {"face": "(1 1 -2 0)", "termination": "Ba4SrCa8, with Ba4SrCa8 at 3.27 Å beneath it as cut"}, "method": {"name": "r²SCAN on a slab", "program": "dft", "known_error": "In our r²SCAN tests, work functions were 0.2 eV too low on average and up to 0.7 (37 faces of 16 crystals), and five elements' mean surface energies within 21% of measurement; compounds' are untested."}, "notes": ["The surface stress is rough: in our test on one face of a metal, it went from 0.8 to 1.9 N/m with the mesh and the thickness.", "The cut breaks 12.1 Ba–Ca (4.00 to 4.67 Å), 4.0 Ca–Ca (3.96 to 4.03 Å), 2.0 Ba–Sr (4.64 Å), 2.0 Sr–Ca (4.02 Å) and 1.0 Ba–Ba (4.02 Å) bonds per nm², for the two new faces together.", "The slab is bare and stoichiometric. A learned potential (PET-OMat) chose its cut and starting positions, from which r²SCAN relaxed it. A reconstruction may have been missed, and no other thickness was tried."], "values": {"surface_energy_J_per_m2": 0.42, "work_function_eV": 2.57, "tensile_surface_stress_averaged_over_directions_N_per_m": 0.0, "outer_atoms_move_out_from_slab_middle_A": {"Sr": 0.12, "Ba": 0.18, "Ca": {"least": -0.35, "greatest": -0.21}}}, "structure": {"cell": {"a": 6.541, "c": 52.419}, "sites": [["Ba", "6c", 0, 0, 0.1534], ["Ba", "6c", 0, 0, 0.3849], ["Sr", "3a", 0, 0, 0], ["Ca", "6c", 0, 0, 0.0781], ["Ca", "6c", 0, 0, 0.2322], ["Ca", "6c", 0, 0, 0.3068], ["Ca", "6c", 0, 0, 0.4611]], "relaxed_in": "r²SCAN", "starting_structure": "a calculated one from the Alexandria database", "slab": {"atoms": 52, "thickness_A": 13.1, "surface_cell": {"a": 11.33, "b": 17.88, "gamma": 77.8}}}, "ground_state": {"method": "r²SCAN", "program": "dft", "energy_above_hull_meV_per_atom": 36, "magnetic_order": "none"}, "run_times": {"this_property": ["The learned potential PET-OMat, first guess at the structure, which DFT may not use (13 atoms): 9 s on 4 vCPUs (Intel Xeon).", "The learned potential PET-OMat, screening and relaxations of candidate slabs, 3 runs (at most 112 atoms): from 33 s (1 face) to 4.0 min (17 faces) on 16 vCPUs, summing to 5.3 min.", "r²SCAN relaxation in a fixed cell, 5 runs (cell with vacuum): from 13 s (13 atoms, 36 k-points, 4 steps) to 6.5 min (52 atoms, 9 k-points, 8 steps) on 16 vCPUs (Intel Xeon), summing to 17 min.", "r²SCAN single point, 9 runs: from 11 s (13 atoms, 81 k-points, cell with vacuum) to 7.1 min (52 atoms, 20 k-points, cell with vacuum) on 16 vCPUs (Intel Xeon), summing to 21 min.", "Together these used 11 vCPU-hours.", "These runs were for 5 cuts of its faces together."]}}